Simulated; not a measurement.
{"formula": "Li2Mg2NiPtIn2", "space_group": "P-4m2", "property": "relaxed structure and formation energy", "method": {"name": "r²SCAN", "program": "dft", "known_error": "On alloys and other crystals with few anions or none in our tests, it missed measured formation enthalpies by 0.05 eV per atom and volumes by 1.5% on average. Its competing phases and elements may have used any of our builds. Put on one zero, their energies agreed within 0.13 meV per atom in nine of ten, but about one magnetic run in fifty ended in another state."}, "notes": ["A learned potential took the relaxation's first steps, and DFT finished it. No distortion of lower symmetry was looked for, except any that an order of spins or orbitals brings, so the crystal may be unstable against one.", "The values with spin–orbit coupling rest on a further run, with no atom moved. All the others leave it out.", "The hull is built from a list of measured and predicted phases of these elements, in the same method. Most of those were relaxed by a learned potential and then loosely by DFT, which in a few left the potential's cell as it was.", "In our tests the cohesive energies of 22 transition metals missed by 0.4 eV per atom on average, and a compound carries its elements' errors in proportion.", "The states at the Fermi level are averaged over about 0.1 eV.", "A label such as Li1 counts that element's sites, in the structure's order.", "Our list of phases has no other structure of this formula, so none was compared."], "structure": {"cell": {"a": 4.5, "c": 6.383}, "sites": [["Li", "1a", 0, 0, 0], ["Li", "1c", 0.5, 0.5, 0.5], ["Mg", "2g", 0, 0.5, 0.2502], ["Ni", "1b", 0.5, 0.5, 0], ["Pt", "1d", 0, 0, 0.5], ["In", "2g", 0, 0.5, 0.7634]], "relaxed_in": "r²SCAN", "before_relaxation": {"source": "a calculated one from the Open Quantum Materials Database", "space_group": "P-4m2", "cell": {"a": 4.514, "c": 6.396}, "sites": [["Li", "1a", 0, 0, 0], ["Li", "1c", 0.5, 0.5, 0.5], ["Mg", "2g", 0, 0.5, 0.248], ["Ni", "1b", 0.5, 0.5, 0], ["Pt", "1d", 0, 0, 0.5], ["In", "2g", 0, 0.5, 0.7641]]}}, "values": {"formation_energy_eV_per_atom": -0.481, "energy_above_hull_meV_per_atom": 5, "cohesive_energy_eV_per_atom": 3.19, "band_gap_eV": 0.0, "states_at_fermi_level_per_eV_per_atom": 0.34, "unenhanced_sommerfeld_coefficient_mJ_per_K2_per_mol_of_atoms": 0.79, "density_g_per_cm3": 7.01, "volume_Å3_per_atom": 16.16, "magnetic_order": "none", "formation_energy_with_spin_orbit_eV_per_atom": -0.475, "band_gap_with_spin_orbit_eV": 0.0, "states_at_fermi_level_with_spin_orbit_per_eV_per_atom": 0.34, "dimensions_of_bonding": 3, "is_polar": false, "nearest_neighbours_Å": {"Li–In": 2.71, "Ni–In": 2.71, "Li–Mg": 2.76, "Mg–Pt": 2.76}, "neighbours": {"Li1": "4 In at 2.71 Å, 4 Mg at 2.76 Å, 4 Ni at 3.18 Å and 2 Pt at 3.19 Å", "Li2": "4 Mg at 2.76 Å, 4 In at 2.81 Å, 4 Pt at 3.18 Å and 2 Ni at 3.19 Å", "Mg": "4 Li at 2.76 Å, 2 Pt at 2.76 Å, 2 Ni at 2.76 Å and 6 In (1 at 3.11, 4 at 3.18 and 1 at 3.28 Å)", "Ni": "4 In at 2.71 Å, 4 Mg at 2.76 Å and 6 Li (4 at 3.18 and 2 at 3.19 Å)", "Pt": "4 Mg at 2.76 Å, 4 In at 2.81 Å and 6 Li (4 at 3.18 and 2 at 3.19 Å)", "In": "4 Li (2 at 2.71 and 2 at 2.81 Å), 2 Ni at 2.71 Å, 2 Pt at 2.81 Å and 6 Mg (1 at 3.11, 4 at 3.18 and 1 at 3.28 Å)"}, "lowest_mixture_of_other_formulas": [{"formula": "LiMgPtIn", "space_group": "F-43m", "share_of_atoms": 0.375, "formation_energy_eV_per_atom": -0.7, "structure_is_from": "OQMD"}, {"formula": "MgNi2", "space_group": "P6_3/mmc", "share_of_atoms": 0.188, "formation_energy_eV_per_atom": -0.167, "structure_is_from": "the Materials Project"}, {"formula": "Li5In6", "space_group": "P-1", "share_of_atoms": 0.172, "formation_energy_eV_per_atom": -0.364, "structure_is_from": "our own calculations"}, {"formula": "Li5In4", "space_group": "P-3m1", "share_of_atoms": 0.141, "formation_energy_eV_per_atom": -0.375, "structure_is_from": "the Materials Project"}, {"formula": "Mg3Pt", "space_group": "P6_3cm", "share_of_atoms": 0.125, "formation_energy_eV_per_atom": -0.62, "structure_is_from": "the Materials Project"}], "energy_above_that_mixture_meV_per_atom": 5}, "notes_on_the_results": {"notes": ["The formation energy is relative to bcc Li, hcp Mg, ferromagnetic fcc Ni, fcc Pt and tetragonal In.", "No lower state came from starting with parallel or opposed spins."]}, "run_times": {"relaxation_and_ground_state": ["The learned potential PET-OMat, first guess at the structure, which DFT may not use (8 atoms): 8 s on 4 vCPUs (Intel Xeon).", "r²SCAN single point, 8 runs: from 5 s (8 atoms, 256 k-points, light settings) to 17 s (16 atoms, 128 k-points, spin-polarised, light settings) on 4 vCPUs (AMD EPYC), summing to 89 s.", "r²SCAN single point (16 atoms, 128 k-points, spin-polarised, light settings): 19 s on 16 vCPUs (Intel Xeon).", "r²SCAN relaxation (8 atoms, 256 k-points, 5 steps): 10 s on 4 vCPUs (AMD EPYC).", "r²SCAN single point with band energies (8 atoms, 360 k-points, bands at 186 k-points): 13 s on 4 vCPUs (AMD EPYC).", "r²SCAN single point with density of states (8 atoms, 245 k-points, 1,960-point k-mesh for the density of states): 10 s on 4 vCPUs (AMD EPYC).", "r²SCAN+SOC single point with density of states (8 atoms, 245 k-points, 1,960-point k-mesh for the density of states): 43 s on 16 vCPUs (Intel Xeon).", "Together these used 25 vCPU-minutes."]}}